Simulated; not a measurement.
{"formula": "Sc3CrO6", "space_group": "R-3", "property": "the optical frequencies, with the atoms that move in each", "method": {"name": "lattice dynamics at Γ, starting from the crystal as relaxed in LDA", "program": "our DFT code", "run_in": "LDA", "as_run": ["Our DFT code calculated the vibrations at Γ by perturbation theory in LDA, for the relaxed crystal, in its magnetic order and averaged over that order's domains."], "in_general": "The harmonic frequencies at the zone centre of the primitive cell are calculated in the ground state's own method and magnetic order, for a metal or an insulator. They leave out the longitudinal shift, anharmonicity and the rest of the zone, so they can't show that a crystal is stable. Against 15 or more crystals' measurements, r²SCAN's and HSE06's highest frequency was typically 2 or 3% off, more if soft. Our DFT code gives the force constants, or VASP the forces on displaced atoms, from which our own scripts take them. The scripts impose the crystal's symmetry and the acoustic sum rule, and find the modes."}, "notes": ["Our DFT code calculated the vibrations at Γ by perturbation theory in LDA, for the relaxed crystal, in its magnetic order and averaged over that order's domains."], "values": {"lowest_optical_vibration_at_Γ_in_cm⁻¹": 162, "highest_vibration_at_Γ_without_the_longitudinal_shift_in_cm⁻¹": 698}, "structure": {"cell": {"a": 8.648, "c": 10.03}, "sites": [["Sc", "18f", 0.0432, 0.2678, 0.2037], ["Cr", "3a", 0, 0, 0], ["Cr", "3b", 0, 0, 0.5], ["O", "18f", 0.0248, 0.208, 0.4009], ["O", "18f", 0.0279, 0.187, 0.8796]], "relaxed_in": "LDA", "starting_structure": "a calculated one from the Alexandria database"}, "notes_on_the_results": {"notes": ["Optical vibrations at Γ in cm⁻¹, each with the element that has the largest share of its kinetic energy: 162 (×2, 57% Sc), 170 (48% Sc), 212 (87% Sc), 221 (×2, 42% Cr), 233 (×2, 82% Sc), 243 (64% Sc), 253 (89% Sc), 274 (×2, 54% Sc), 283 (63% Cr), 318 (×2, 37% Cr), 319 (×2, 63% O), 330 (53% O), 340 (66% O), 340 (×2, 50% O), 357 (63% O), 359 (×2, 55% O), 381 (×2, 58% O), 392 (×2, 60% Sc), 394 (78% O), 406 (×2, 63% O), 407 (93% O), 409 (81% O), 429 (×2, 88% O), 434 (75% O), 436 (67% O), 437 (×2, 61% O), 455 (96% O), 473 (57% O), 484 (×2, 77% O), 524 (×2, 91% O), 533 (76% O), 545 (×2, 88% O), 579 (×2, 98% O), 599 (94% O), 633 (×2, 91% O), 641 (×2, 97% O), 663 (96% O), 698 (98% O). In a polar crystal these are the transverse frequencies.", "Each element's frequency in cm⁻¹, if one of its atoms moved in every primitive cell, all in step, with the other atoms held, as a root mean square over sites and directions: Sc 313, Cr 345 and O 468. The root mean square of all the frequencies at Γ, with the three acoustic ones as zero, is 416 cm⁻¹."]}, "run_times": {"this_calculation": ["Our DFT code, LDA DFPT Γ-point phonons with their ground state (40 atoms, 50 k-points, spin-polarised): 1.7 h on 16 vCPUs (AMD EPYC)."]}}